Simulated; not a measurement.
{"formula": "TiSe2", "space_group": "P-3m1", "property": "the elastic constants, and the bulk, shear and Young's moduli, in a hybrid", "method": {"name": "small strains in a hybrid, starting from the crystal as relaxed in PBE0", "program": "dft", "run_in": "PBE0", "as_run": ["The DFT code strained the relaxed crystal in PBE0. Its stresses aren't corrected for its coarse k-mesh, since r²SCAN may not hold this insulator's state."], "by_quantity": ["bulk modulus: PBE0, Hill's mean"], "in_general": "The crystal is strained slightly along each independent direction, in the hybrid that relaxed it and its own magnetic order. Each cell's atoms are relaxed on a coarse k-mesh, and r²SCAN's change of stress on a fine one corrects for that, except in a magnetic or correlated insulator, or where a strain nearly closes r²SCAN's gap. The moduli are Hill's means at 0 K. The DFT code relaxes the crystal and each strained cell's atoms, and gives the stresses. Our own scripts combine them and fit the constants."}, "notes": ["The DFT code strained the relaxed crystal in PBE0. Its stresses aren't corrected for its coarse k-mesh, since r²SCAN may not hold this insulator's state."], "caution": "Some of these results are doubtful; see the notes after them.", "structure": {"cell": {"a": 3.552, "c": 6.73}, "sites": [["Ti", "1a", 0, 0, 0], ["Se", "2d", "1/3", "2/3", 0.2242]], "relaxed_in": "PBE0", "starting_structure": "a measured one from the Crystallography Open Database"}, "values": {"bulk_modulus_in_GPa": 18, "shear_modulus_in_GPa": 14, "Young's_modulus_in_GPa": 33}, "notes_on_the_results": {"notes": ["Elastic constants in GPa (atoms relaxed under strains of about 1%, x along a and y in the plane of a and b): C₁₁ = 115, C₁₂ = 23.2, C₁₃ = 0.9, C₃₃ = 4.1, C₄₄ = 2.2, C₁₄ = −0.5.", "A polycrystal, by Hill's mean: bulk modulus 17.8 GPa, shear modulus 14.0 GPa, Young's modulus 33.3 GPa, Poisson's ratio 0.19. The crystal is so anisotropic that the mean is only a rough guide, since Reuss's and Voigt's bounds put the bulk modulus between 4.0 and 31.7 GPa and the shear modulus between 3.9 and 24.1 GPa."]}, "run_times": {"this_calculation": ["PBE0 relaxation in a fixed cell for the elastic constants, 5 runs (3 atoms, 375 k-points): from 16 s (1 step) to 77 s (3 steps) on 16 vCPUs, summing to 3.1 min."]}}